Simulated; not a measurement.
{"fragment": "Cu(CH3C(O)CHC(CH2)O)(P(CH3)3)", "formula": "CuPC8H15O2", "face": "θ-CuAl₂(101)", "about": "Part of a network of reactions for the thermal atomic layer deposition of CuAl2 on itself. The slab was cut from the crystal at rev-vdW-DF2's lattice (a = 6.044, c = 4.870 Å), and is 6.3 Å thick, with its lowest 42% of atoms held and Al and Cu outermost. In rev-vdW-DF2 its surface energy is 20% above that of the lowest face that was tried, (001), at chemical potentials midway between those of the film's equilibria with its two neighbouring solids. In rev-vdW-DF2's tests of this slab with Cl, CO and an adatom, a finer k-mesh than the energies' moved an energy of adsorption by up to 0.03 eV (2.5%), a wider cell (where the site was the same) by 0.01 eV (1.1%), and more held layers by 0.11 eV (10.4%), where the percentages are of those energies' mean size. By rev-vdW-DF2's static energies this ending would take up more Al even at the film's Al-poor limit, so a lone fragment here binds to a face that would probably be partly covered. The film is taken to be this form of the crystal, though it may grow in another, or be amorphous.", "method": "Plane-wave PAW DFT. rev-vdW-DF2 made the structures and vibrations, from starts that learned potentials proposed, and r²SCAN+rVV10, optB88-vdW and RPBE are single points on those structures. optB88-vdW is close kin to rev-vdW-DF2, so their agreement shows little, and RPBE has no dispersion, so it binds large fragments too weakly. A star marks what is adsorbed. Each fragment is alone in its cell on a clean face, where a film that grows is crowded and rough. Energies are electronic, with no zero-point energy unless they say so. The slab is Al64Cu32, with its lowest 40 atoms held, in a cell of 1.88 nm² by 25 Å, with a dipole correction. Its k-mesh is 2×2 shifted for structures and 2×2 shifted for energies, which are extrapolated from a Gaussian smearing of 0.2 eV. Each energy had a search for lower electronic states. rev-vdW-DF2's also tested for a magnet, and the other methods have spin only where it found one. Free molecules and solids were relaxed in rev-vdW-DF2 too, in cells and meshes of their own, and each method has one cutoff for them and the slab. Atoms count as bonded within 1.22 times the sum of their covalent radii plus 0.1 Å, and hollows of different stacking aren't told apart. Wavenumbers are with the slab held still, so by the reduced mass the stretch of a bond to one of its atoms is too low, by up to about half where that atom is much the lighter.", "search": "The learned potential PET-MAD relaxed 112 starts, which were made by docking it at random sites. It then tried 96 changes to the lowest. Another learned potential relaxed 144 more starts. DFT relaxed 4 of the proposed structures.", "known_errors": ["Against 9 binding energies of H, O and small molecules on Ru, Rh and Ir, derived from measurements, the mean absolute error was 0.33 eV (29% of the mean size) in rev-vdW-DF2, 0.49 (43%) in r²SCAN+rVV10, 0.33 (29%) in optB88-vdW and 0.29 (25%) in RPBE. In rev-vdW-DF2, all of them were too strong. RPBE's error is mostly that of NH₃ and two alkanes, which it binds too weakly or not at all. In rev-vdW-DF2, 7 differences between them of over 0.2 eV (0.61 on average) were 25% off, and 100% had the right sign. So rev-vdW-DF2 missed our pass mark (0.2 eV and 25%, with differences under 50% off and 85% right in sign). Trends between faces are barely tested. No measured case had a halogen, a precursor or a large ligand, or was on Mo or a compound.", "In all 26 whole reactions that were checked against tabulated enthalpies (of metal halides, carbonyls and RuO₄), all four methods put the way from the gaseous precursor to the film too far uphill, by a mean 1.6 to 1.9 eV a molecule (47% to 57% of the mean size). Their spread doesn't show this error, and how it's shared among the steps is unknown.", "A random 75 early fragments were searched again, about three times as hard and from another seed. In rev-vdW-DF2 that found a state over 0.1 eV lower (3% of a mean formation energy) in 6 of them, by at most 0.8 eV. The larger ones among them had had about 50 to 65 starts on PET-MAD, where later ones have 112."], "first_starts_that_became_something_else_on_PET-MAD": {"Cu(P(CH3)3)* + CH3C(O)CHC(CH2)O*": 37, "Cu(CH3C(O)CHC(CH2)O)* + P(CH3)3*": 3, "Cu(P(CH3)3)* + CH3C(O)CHCCH2* + O*": 2, "CuO(P(CH3)3)* + CH3C(O)CHCCH2*": 1}, "formation_energy_eV": {"reaction": "Cu(solid) + 8 CH4(g) + 2 H2O(g) + PH3(g) → Cu(CH3C(O)CHC(CH2)O)(P(CH3)3)* + 12 H2(g)", "rev-vdW-DF2": 4.4, "r²SCAN+rVV10": 5.02, "optB88-vdW": 4.07, "RPBE": 7.6, "range": "3.53 eV, 67% of their mean size (0.95 eV without RPBE)", "signs": "agree"}, "in_rev-vdW-DF2": {"bonded": "Cu to 3 Al and 1 Cu; C to 1 Al; O to 1 Al (×2)", "bonds_to_the_slab_Å": {"Cu1–Al(s)": [2.43, 2.5, 2.59], "Cu1–Cu(s)": [2.62], "C2–Al(s)": [2.24], "O6–Al(s)": [1.86], "O14–Al(s)": [1.87]}, "own_bonds_Å": {"C2–C5": 1.41, "Cu1–O6": 2.23, "C5–O6": 1.34, "C5–C7": 1.43, "C7–C9": 1.4, "C9–C10": 1.49, "C9–O14": 1.3, "Cu1–P19": 2.29, "C15–P19": 1.83, "P19–C20": 1.84, "P19–C24": 1.83}, "bader_charge_e": -1.99, "bader_charges_e": {"Cu1": -0.44, "C2": -0.42, "C5": 0.55, "O6": -1.32, "C7": -0.12, "C9": 0.7, "C10": 0.01, "O14": -1.32, "C15": -0.53, "P19": 1.55, "C20": -0.52, "C24": -0.55}, "work_function_eV": {"clean": 4.58, "with_it": 3.65}, "d_band_centre_of_the_bonded_atoms_when_clean_eV": -3.3, "largest_move_of_a_slab_atom_Å": 0.48, "poses_and_their_eV_above_it_on_the_structures_mesh": [["Cu to 3 Al and 1 Cu; C to 1 Al; O to 1 Al (×2)", 0.0], ["Cu to 2 Al and 1 Cu; C to 1 Cu; O to 1 Al (×2)", 0.39], ["Cu to 3 Al and 1 Cu; C to 1 Al; O to 1 Al (×2)", 0.51]], "structure_Å": "Cu1 0.00 0.00 0.78; C2 -0.51 -3.11 1.86; H3 0.38 -2.51 2.05; H4 -0.49 -4.12 2.26; C5 -1.75 -2.44 1.84; O6 -1.78 -1.15 1.48; C7 -2.99 -3.11 2.11; H8 -2.92 -4.09 2.58; C9 -4.21 -2.43 2.19; C10 -5.37 -3.00 2.94; H11 -5.10 -3.91 3.50; H12 -5.78 -2.24 3.62; H13 -6.18 -3.26 2.23; O14 -4.41 -1.28 1.62; C15 -1.58 1.44 3.53; H16 -1.51 1.79 4.57; H17 -2.32 0.63 3.46; H18 -1.93 2.26 2.89; P19 0.04 0.85 2.92; C20 0.53 -0.38 4.20; H21 -0.17 -1.22 4.18; H22 0.53 0.08 5.20; H23 1.54 -0.75 3.97; C24 1.15 2.26 3.28; H25 1.04 2.57 4.33; H26 2.19 1.97 3.09; H27 0.90 3.10 2.61; Al(s) -0.05 -0.60 -1.74; Al(s) -0.92 1.83 -0.64; Cu(s) 1.71 -1.68 -0.28; Al(s) 2.09 0.88 -0.10; Al(s) -0.40 -3.18 -0.37; Al(s) -3.17 -0.71 0.33"}, "doubts": ["Some of these results are doubtful; see the notes after them."], "notes_on_the_results": {"doubts": ["In DFT 1 of its 4 starts didn't stay whole, and the lowest of those became Cu(P(CH3)3)* + CH3C(O)CHC(CH2)O*, so this minimum may be a high and short-lived one, whose energy is no guide to how strongly the face binds it."]}, "run_times": ["a search for a fragment's poses with the learned potential PET-MAD (123 atoms): 1,952 s on 16 vCPUs (AMD EPYC).", "relaxations with a learned potential, and not DFT (123 atoms): 35 s on one shared H100.", "rev-vdW-DF2 relaxation of a slab, 5 runs (96 to 123 atoms): 142 to 2,207 s each on 16 vCPUs (AMD EPYC, Intel Xeon).", "rev-vdW-DF2 single point on a slab, with a search for lower electronic states, 3 runs (96 to 123 atoms): 40 to 200 s each on 16 vCPUs (AMD EPYC, Intel Xeon).", "r²SCAN+rVV10 single point on a slab, with a search for lower electronic states, 2 runs (96 to 123 atoms): 136 to 248 s each on 16 vCPUs (Intel Xeon).", "optB88-vdW single point on a slab, with a search for lower electronic states, 2 runs (96 to 123 atoms): 31 to 76 s each on 16 vCPUs (AMD EPYC, Intel Xeon).", "RPBE single point on a slab, with a search for lower electronic states, 2 runs (96 to 123 atoms): 27 to 46 s each on 16 vCPUs (AMD EPYC).", "rev-vdW-DF2 force constants of an adsorbate by finite differences in the DFT code, 5 runs (123 atoms): 779 to 2,405 s each on 16 vCPUs (AMD EPYC, Intel Xeon)."]}